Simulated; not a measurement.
{"formula": "Ca2PdPt4Ge3", "space_group": "P-4m2", "property": "relaxed structure and formation energy", "method": {"name": "r²SCAN", "program": "our DFT code", "known_error": "On alloys and other crystals with few anions or none in our tests, it missed measured formation enthalpies by 0.05 eV per atom and volumes by 1.5% on average. Its competing phases and elements may have used any of our builds. Put on one zero, their energies agreed within 0.13 meV per atom in nine of ten, but about one magnetic run in fifty ended in another state."}, "notes": ["A learned potential took the relaxation's first steps, and DFT finished it. No distortion of lower symmetry was looked for, except any that an order of spins or orbitals brings, so the crystal may be unstable against one.", "The values with spin–orbit coupling rest on a further run, with no atom moved. All the others leave it out. In our tests on six compounds, our DFT code and VASP differed by 0.01 eV per atom on average in the coupling's effect on the formation energy.", "The hull is built from a list of measured and predicted phases of these elements, in the same method. Most of those were relaxed by a learned potential and then loosely by DFT, which in a few left the potential's cell as it was.", "In our tests the cohesive energies of 22 transition metals missed by 0.4 eV per atom on average, and a compound carries its elements' errors in proportion.", "The states at the Fermi level are averaged over about 0.1 eV.", "A label such as Pt1 counts that element's sites, in the structure's order.", "The formation energy is relative to fcc Ca, fcc Pd (ferromagnetic in r²SCAN, unlike the real metal; the moments lower that metal by about 10 meV per Pd atom), fcc Pt and diamond Ge.", "Our list of phases has no other structure of this formula, so none was compared."], "structure": {"cell": {"a": 4.077, "c": 11.124}, "sites": [["Ca", "2g", 0, 0.5, 0.2428], ["Pd", "1a", 0, 0, 0], ["Pt", "1c", 0.5, 0.5, 0.5], ["Pt", "1d", 0, 0, 0.5], ["Pt", "2g", 0, 0.5, 0.8481], ["Ge", "1b", 0.5, 0.5, 0], ["Ge", "2g", 0, 0.5, 0.6343]], "relaxed_in": "r²SCAN", "before_relaxation": {"source": "a calculated one from the Alexandria database", "space_group": "P-4m2", "cell": {"a": 4.105, "c": 11.27}, "sites": [["Ca", "2g", 0, 0.5, 0.242], ["Pd", "1a", 0, 0, 0], ["Pt", "1c", 0.5, 0.5, 0.5], ["Pt", "1d", 0, 0, 0.5], ["Pt", "2g", 0, 0.5, 0.8473], ["Ge", "1b", 0.5, 0.5, 0], ["Ge", "2g", 0, 0.5, 0.6341]]}}, "values": {"formation_energy_eV_per_atom": -0.789, "energy_above_hull_meV_per_atom": 50, "cohesive_energy_eV_per_atom": 5.05, "band_gap_eV": 0.0, "states_at_fermi_level_per_eV_per_atom": 0.43, "unenhanced_sommerfeld_coefficient_mJ_per_K2_per_mol_of_atoms": 1.0, "density_g_per_cm3": 10.64, "volume_Å3_per_atom": 18.49, "magnetic_order": "none", "formation_energy_with_spin_orbit_eV_per_atom": -0.766, "band_gap_with_spin_orbit_eV": 0.0, "states_at_fermi_level_with_spin_orbit_per_eV_per_atom": 0.42, "dimensions_of_bonding": 3, "is_polar": false, "nearest_neighbours_Å": {"Pt–Ge": 2.38, "Pd–Pt": 2.65, "Ca–Pt": 3.06}, "neighbours": {"Ca": "8 Pt (4 at 3.06 and 4 at 3.51 Å), 6 Ge (4 at 3.19 and 2 at 3.38 Å) and 2 Pd at 3.38 Å", "Pd": "4 Pt at 2.65 Å, 4 Ge at 2.88 Å and 4 Ca at 3.38 Å [distorted cuboctahedron]", "Pt1 and Pt2": "4 Ge at 2.53 Å, 4 Pt at 2.88 Å and 4 Ca at 3.51 Å", "Pt3": "3 Ge (1 at 2.38 and 2 at 2.65 Å), 2 Pd at 2.65 Å and 4 Ca at 3.06 Å", "Ge1": "4 Pt at 2.65 Å, 4 Pd at 2.88 Å and 4 Ca at 3.38 Å [distorted cuboctahedron]", "Ge2": "5 Pt (1 at 2.38 and 4 at 2.53 Å) and 4 Ca at 3.19 Å"}, "lowest_mixture_of_other_formulas": [{"formula": "CaPt2Ge2", "space_group": "P2_1/c", "share_of_atoms": 0.625, "formation_energy_eV_per_atom": -0.848, "structure_is_from": "OQMD"}, {"formula": "CaPt2", "space_group": "Fd-3m", "share_of_atoms": 0.225, "formation_energy_eV_per_atom": -1.024, "structure_is_from": "the Materials Project"}, {"formula": "Pd2Ge", "space_group": "P-62m", "share_of_atoms": 0.15, "formation_energy_eV_per_atom": -0.522, "structure_is_from": "the Materials Project"}], "energy_above_that_mixture_meV_per_atom": 50}, "notes_on_the_results": {"notes": ["No lower state came from starting with parallel or opposed spins. The first, coarse run had moments, which died in the relaxation."]}, "run_times": {"relaxation_and_ground_state": ["The learned potential PET-MAD, first guess at the structure, which DFT may not use (10 atoms): 11 s on 4 vCPUs (Intel Xeon).", "Our DFT code, r²SCAN single point, 9 runs (10 atoms): from 11 s (196 k-points, light settings) to 29 s (432 k-points) on 4 vCPUs (AMD EPYC), summing to 2.9 min.", "Our DFT code, r²SCAN single point, 3 runs (20 atoms, spin-polarised, light settings): from 20 s (98 k-points) to 33 s (128 k-points) on 16 vCPUs (AMD EPYC), summing to 80 s.", "Our DFT code, r²SCAN relaxation, 3 runs (10 atoms): from 17 s to 26 s (both of those: 196 k-points, spin-polarised, 6 steps) on 16 vCPUs (AMD EPYC), summing to 60 s.", "Our DFT code, r²SCAN single point with band energies (10 atoms, 256 k-points, bands at 115 k-points): 16 s on 16 vCPUs (AMD EPYC).", "Our DFT code, r²SCAN single point with density of states (10 atoms, 147 k-points, 1,176-point k-mesh for the density of states): 36 s on 4 vCPUs (AMD EPYC).", "Our DFT code, r²SCAN+SOC single point with density of states (10 atoms, 147 k-points, 1,176-point k-mesh for the density of states): 37 s on 16 vCPUs (AMD EPYC).", "Together these used 66 vCPU-minutes."]}}